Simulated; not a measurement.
{"what": "The least recoil energy that knocks AlF off a surface, as in sputtering and in the ion step of plasma atomic layer etching", "surface": "a rearranged form of amorphous Al₂O₃ with OH, then modified (OH replaced by F: 6 in the cell, or 5.4 per nm²)", "kick": "It's given to the group AlF, led by its Al, along the outward normal. All its atoms get the same velocity, whereas a real collision usually hits one. Of a recoil of the Al alone, only 59% would be the motion of the group as a whole, so its threshold could be quite different.", "series": "Other records change the material, its ending, the modifier, its coverage, the kicked atoms or the angle.", "method": "Born–Oppenheimer molecular dynamics in plane-wave PAW DFT, with r²SCAN in VASP, a cutoff of 400 eV and no dipole correction. It has Γ alone, Gaussian smearing of 0.08 eV, whose free energy it follows, and the PAW files Al, F, H and O.", "search": "The kicked atoms are given one common velocity, and the rest start still, at 0 K. Velocity Verlet moves them on VASP's forces, with no thermostat and a time step that keeps each move under about 0.1 Å. As bonds stretch, the electrons are solved again from spin-polarised starts, and a lower state is taken. A trial near the threshold then goes back to about where that state became the lower. The energy that it still gains is added to the outward motion of the kicked atoms and their ligands. A trial ends once the leading atom has turned back, or has come clear, with whatever it carries, by 2.5 Å more than the covalent radii's sum and at least 4 Å, or by 0.8 Å less once it's over the whole slab and pulled by under 0.2 eV/Å. One that does neither in 1.6 ps or 700 steps, or that nears the slab's next image, counts as not leaving. One that is clear counts as leaving if it has energy to spare. That is its kinetic energy along the normal, less the binding that remains and the numerical drift of the total energy, of which a hot molecule, or one with atoms that weren't kicked, is charged only its rise's share. The binding comes from the slab and the fragment calculated apart, each neutral and as it stands. Kicks are tried until one that takes it off and one that doesn't lie within 6%. That assumes that a stronger kick never does less, which can fail where the atom runs into others or can take them with it. Where that seemed likely, a weaker kick was tried too.", "limits": "This is one site and one direction, and counts only the first flight. What leaves is taken to be neutral, and the electrons stay in their lowest state that was found. Their total spin is free to change, which a real flight may be too quick for, and would then cost more. There are no vibrations, which would spread the threshold, and no spin–orbit coupling, which would lower it for a heavy open-shell atom. It isn't the ion energy at which sputtering begins, since an ion passes on only part of its energy, and that has to be turned outwards.", "check_against_measurements": "Three thresholds in r²SCAN were checked against electron-beam damage. A threshold's largest part is the energy to free an atom, which was checked by 24 elements' cohesive energies, without zero-point or spin–orbit terms. In r²SCAN those are a mean of 0.36 eV (6%) off, and the differences between elements 0.51 eV (25%), of which 94% have the right sign. The three thresholds meet the marks that were set beforehand, and those differences miss theirs, of 20%. Neither check has a surface of this sort, so it's unchecked.", "slab": "Al₃₆F₆H₈O₅₅, over 111 Å². The slab was cut from a glass that the learned potential PET-MAD-S 1.6 quenched from the melt, and that r²SCAN+rVV10 relaxed to zero stress. Its lower part is held, and carries three split water molecules. That potential placed the water, and annealed the slab, and r²SCAN+rVV10 then chose among several forms. This is one patch of 1.1 nm² of one glass, whose sites differ from each other and from other patches'. All that, and any count in its name, describes the surface as it was first made. A further search with nothing added, on learned potentials and then in DFT, found a rearranged form, which is the start here. Its energy against the first, in eV a cell, is -0.96 in r²SCAN+rVV10, -0.97 in RPBE and -1.06 in rev-vdW-DF2. Back bonds broken: 7 Al–O. New ones: 8 Al–O. It has 2 fewer OH and 1 more H₂O. Some H has gone into the slab, down to 3.7 Å under its top cation. A real surface needn't have this form. The modified layer is the lowest, in r²SCAN+rVV10 in our DFT code, of those that learned potentials proposed after 7,468 trial structures. A plasma leaves a layer that is less ordered, and often thicker. Its lattice is r²SCAN+rVV10's, from our DFT code. Its free atoms were relaxed in r²SCAN in VASP, to a largest force of 0.02 eV/Å.", "threshold_in_r²SCAN": {"eV": 11.8, "between_eV": [11.79, 12.31], "found": "where the spare energy vanishes, by interpolation", "the_Al_leaves_just_above_it_as": "AlF₃", "note": "After a kick of 11.79 eV, AlF₃ comes clear, but too slowly along the normal to get away. It then still has 0.6 eV of sideways motion, and wasn't followed further, so it might bounce off, and a kick under this threshold remove it in the end."}, "the_kicked_atoms": {"about": "In r²SCAN, before the kick. Bonds are judged by distance, up to 1.25 times the covalent radii's sum, but none is counted between a compound's cations, and only one for an H on a non-metal. Bader's charges scatter by about 0.1 e between like atoms.", "kicked_mass_Da": 46.0, "depth_of_the_Al_under_the_highest_atom_Å": 1.39, "bonds_to_the_rest_Å": {"Al–O": [1.77, 1.88], "Al–F": [1.77, 1.83]}, "bonds_within_the_group_Å": {"Al–F": [1.71]}, "Bader_charges_e": {"the_kicked_Al": 2.52, "the_whole_group": 1.67, "mean_of_the_atoms_that_hold_it": {"F": -0.88, "O": -1.65}}, "the_slab's_gap_on_these_k_points_eV": 4.4}, "frozen_removal_energy": {"about": "The energy to take the kicked atoms far away with every atom frozen, theirs and the slab's, as single points on the r²SCAN structure. The slab and the free atoms are each neutral, and each the lowest that a few starting spins led to. The other methods start from r²SCAN's electronic states, and only rVV10 has long-range dispersion. Nothing relaxes, so it's more than a desorption energy.", "eV": {"r²SCAN": 12.76, "r²SCAN+rVV10": 12.99, "PBEsol": 12.01, "RPBE": 10.47, "HSE06": 12.84}, "the_methods": "agree that it costs energy", "spread_eV": 2.52, "spread_%_of_r²SCAN's": 19.8, "moments_in_r²SCAN_μB": {"free AlF": 0, "the slab that is left": 2.0}}, "trials_in_r²SCAN": [{"kick_eV": 11.79, "outcome": "AlF₃ comes clear, but would fall back", "after_fs": 180, "steps_calculated": 124, "highest_rise_of_the_group's_centre_Å": 3.85, "kinetic_energy_along_the_normal_eV": 0.25, "binding_that_remains_eV": 0.16, "spare_eV": 0.0, "drift_of_the_total_energy_%_of_the_kick": 2.2}, {"kick_eV": 12.31, "outcome": "AlF₃ leaves", "after_fs": 168, "steps_calculated": 117, "highest_rise_of_the_group's_centre_Å": 4.37, "kinetic_energy_along_the_normal_eV": 0.8, "binding_that_remains_eV": 0.17, "spare_eV": 0.55, "drift_of_the_total_energy_%_of_the_kick": 1.7}, {"kick_eV": 12.99, "outcome": "AlF₃ leaves", "after_fs": 156, "steps_calculated": 110, "highest_rise_of_the_group's_centre_Å": 4.71, "kinetic_energy_along_the_normal_eV": 1.56, "binding_that_remains_eV": 0.12, "spare_eV": 1.34, "drift_of_the_total_energy_%_of_the_kick": 1.7}, {"kick_eV": 18.16, "outcome": "AlF₃ leaves", "after_fs": 85, "steps_calculated": 70, "highest_rise_of_the_group's_centre_Å": 4.33, "kinetic_energy_along_the_normal_eV": 5.86, "binding_that_remains_eV": 0.18, "spare_eV": 5.55, "drift_of_the_total_energy_%_of_the_kick": 1.1}], "the_slowest_flight_that_left": {"about": "In r²SCAN, after the kick of 12.31 eV. The rise, the kinetic energy and the pull are along the normal, for the centre of mass of the kicked atoms with any ligands that hung on them, less any that have broken away. Their moment is that within the PAW spheres, which hold only part of it.", "columns": ["fs", "rise_Å", "kinetic_energy_eV", "the_cell's_potential_energy_eV", "pull_back_eV_per_Å", "moment_μB"], "rows": [[7.52, 0.53, 10.86, 1.35, 4.12, 0.0], [15.11, 1.02, 8.76, 2.76, 4.52, 0.0], [24.0, 1.51, 6.27, 4.14, 5.45, 0.0], [35.63, 2.03, 3.37, 5.07, 5.54, 0.0], [51.49, 2.52, 1.68, 5.81, 0.67, 0.0], [73.99, 3.02, 0.67, 6.76, 1.96, 0.0], [103.99, 3.51, 0.85, 6.89, -0.19, 0.0], [139.99, 4.02, 0.29, 7.14, -1.61, 0.0]], "hardest_pull_eV_per_Å": 5.72, "at_a_rise_of_Å": 1.76, "as_AlF₃_comes_clear": {"angle_from_the_normal_deg": 38, "kinetic_energy_of_its_sideways_motion_eV": 0.49, "kinetic_energy_of_its_rotation_and_vibration_eV": 3.36, "kinetic_energy_of_the_slab_eV": 1.03, "largest_move_of_an_atom_of_the_slab_Å": 0.41}}, "tests_of_the_method": {"The frozen removal energy in r²SCAN on a shifted 2×2 mesh": {"eV": 12.79, "difference_eV": 0.03, "difference_%": 0.2}}, "structure": {"about": "In Å, with atoms counted from 0.", "cell": [[10.363, 0.0, 0.0], [-0.074, 10.699, 0.0], [0.0, 0.0, 24.5]], "symbols": ["Al", "Al", "O", "O", "O", "Al", "O", "Al", "O", "O", "O", "Al", "O", "O", "O", "Al", "O", "Al", "Al", "Al", "Al", "O", "O", "O", "O", "Al", "O", "O", "O", "Al", "O", "Al", "O", "Al", "Al", "O", "O", "O", "O", "Al", "O", "O", "Al", "O", "H", "H", "O", "H", "H", "O", "H", "H", "Al", "Al", "O", "O", "O", "O", "O", "Al", "O", "Al", "Al", "O", "O", "Al", "O", "Al", "Al", "Al", "O", "Al", "O", "O", "Al", "O", "Al", "Al", "O", "Al", "O", "Al", "Al", "Al", "Al", "Al", "O", "O", "O", "O", "O", "O", "O", "O", "O", "O", "F", "O", "H", "F", "H", "F", "F", "F", "F"], "positions": [[1.776, 5.05, 4.104], [1.059, 2.227, 4.485], [7.309, 9.059, 3.923], [9.895, 2.857, 3.856], [2.843, 6.349, 4.106], [8.641, 10.293, 4.097], [2.407, 3.369, 4.13], [9.449, 4.684, 4.081], [7.394, 1.112, 4.008], [9.609, 8.793, 4.656], [0.419, 4.942, 5.326], [3.141, 7.388, 5.432], [5.21, 2.731, 4.013], [3.776, 9.044, 5.201], [1.708, 0.529, 4.281], [8.071, 7.672, 4.858], [9.387, 0.712, 5.424], [8.473, 2.212, 4.85], [3.864, 3.176, 5.336], [5.698, 9.097, 4.78], [2.936, 10.63, 5.5], [1.593, 7.613, 6.329], [4.031, 1.361, 5.509], [7.882, 4.029, 4.639], [8.667, 6.339, 3.703], [10.305, 8.272, 6.16], [9.011, 7.104, 6.36], [6.329, 7.542, 5.528], [4.096, 6.629, 6.674], [0.954, 4.024, 6.782], [0.801, 2.328, 6.245], [0.226, 0.58, 6.739], [2.728, 4.054, 6.619], [5.694, 1.061, 4.626], [6.879, 4.149, 6.114], [1.936, 10.629, 6.955], [9.971, 9.604, 7.252], [5.972, 10.427, 5.972], [5.134, 4.168, 6.174], [5.875, 6.843, 7.183], [7.274, 5.504, 7.122], [7.605, 2.534, 6.503], [4.009, 4.947, 7.604], [0.467, 5.129, 2.828], [0.559, 4.656, 2.0], [9.216, 6.821, 3.071], [5.081, 10.394, 3.52], [5.632, 10.403, 2.731], [5.85, 3.325, 3.611], [9.748, 10.666, 2.761], [9.607, 0.713, 2.198], [1.074, 0.032, 3.696], [8.949, 5.979, 7.766], [1.73, 7.162, 8.039], [9.977, 4.46, 7.842], [5.198, 5.946, 8.61], [2.464, 5.662, 8.564], [9.743, 1.339, 8.162], [0.043, 7.03, 8.525], [5.99, 10.056, 7.67], [4.272, 3.536, 8.891], [10.145, 4.272, 9.642], [2.708, 10.258, 8.503], [8.62, 5.572, 9.603], [2.406, 8.554, 8.896], [9.13, 9.957, 8.778], [6.253, 8.377, 8.212], [7.988, 1.792, 8.061], [5.569, 3.106, 10.168], [0.435, 1.589, 9.638], [4.5, 10.486, 8.582], [5.016, 6.152, 10.298], [2.08, 11.652, 9.395], [7.173, 2.563, 9.452], [3.033, 2.518, 9.681], [8.637, 8.506, 9.71], [6.909, 8.489, 9.9], [2.567, 8.241, 10.687], [7.581, 0.055, 8.298], [8.035, 2.488, 11.118], [-0.726, 2.742, 10.422], [2.26, 5.23, 10.27], [4.73, -0.003, 10.441], [10.4, 9.755, 11.627], [9.907, 7.048, 10.321], [7.519, 5.652, 11.046], [10.963, 5.509, 10.636], [3.352, 6.596, 10.841], [3.639, -1.143, 11.064], [1.39, 3.254, 9.367], [4.44, 1.714, 10.535], [5.907, 4.736, 10.861], [6.378, 7.134, 10.825], [10.119, 10.631, 10.114], [0.823, 8.219, 11.091], [8.804, 6.71, 11.801], [8.233, 0.881, 11.668], [6.38, -0.686, 10.696], [7.08, -0.149, 11.164], [3.008, 3.893, 11.12], [8.677, 7.494, 12.363], [6.399, 2.482, 11.784], [8.174, 4.154, 11.85], [11.406, 10.767, 12.484], [9.064, 9.221, 12.512]], "held_atoms": [0, 1, 2, 3, 4, 5, 6, 7, 8, 9, 10, 11, 12, 13, 14, 15, 16, 17, 18, 19, 20, 21, 22, 23, 24, 25, 26, 27, 28, 29, 30, 31, 32, 33, 34, 35, 36, 37, 38, 39, 40, 41, 42, 43, 44, 45, 46, 47, 48, 49, 50, 51], "kicked_atoms": [79, 96], "direction_of_the_kick": [0, 0, 1], "moves_of_over_0.2_Å_by_the_end_of_the_trial_at_12.31_eV": {"O 54": [0.08, 0.18, -0.06], "O 64": [-0.19, 0.07, 0.1], "O 73": [-0.24, -0.12, -0.24], "Al 74": [0.06, 0.01, 0.23], "Al 79": [0.83, 1.25, 3.99], "O 80": [-0.13, 0.06, -0.38], "Al 85": [-0.11, 0.1, -0.21], "O 89": [0.18, 0.11, 0.13], "O 90": [0.12, -0.03, 0.17], "O 93": [-0.19, -0.01, 0.1], "O 95": [-0.06, -0.23, 0.07], "F 96": [0.41, 3.88, 4.9], "H 98": [-0.06, 0.16, -0.37], "F 99": [0.14, -0.08, 0.17], "H 100": [-0.14, -0.23, 0.06], "F 101": [3.21, -0.08, 3.7], "F 102": [-0.57, -0.62, 2.0], "F 103": [-0.1, -0.24, 0.31]}}, "run_times": ["r²SCAN relaxation in VASP (105 atoms): 270 s on 32 vCPUs (Intel Xeon).", "single point in VASP (r²SCAN), 8 runs (101 to 105 atoms): 76 to 928 s each on 32 vCPUs (AMD EPYC, Intel Xeon).", "single points of a free atom or molecule in VASP, in several spin states (r²SCAN), 5 runs (2 to 4 atoms): 36 to 101 s each on 16 vCPUs (AMD EPYC, Intel Xeon).", "a leg of a r²SCAN trajectory in VASP, 6 runs (105 atoms): 1,081 to 4,698 s each on 32 vCPUs (AMD EPYC, Intel Xeon).", "single points in VASP (r²SCAN, r²SCAN+rVV10, PBEsol, RPBE), 2 runs (103 to 105 atoms): 120 to 437 s each on 32 vCPUs (AMD EPYC, Intel Xeon).", "single points of a free atom or molecule in VASP, in several spin states (r²SCAN, r²SCAN+rVV10, PBEsol, RPBE) (2 atoms): 86 s on 16 vCPUs (AMD EPYC).", "r²SCAN single point in VASP, with Bader's charges by critic2 (105 atoms): 99 s on 32 vCPUs (Intel Xeon).", "single points in VASP (r²SCAN, HSE06), 2 runs (103 to 105 atoms): 460 to 1,517 s each on 32 vCPUs (AMD EPYC, Intel Xeon).", "single points of a free atom or molecule in VASP, in several spin states (r²SCAN, HSE06) (2 atoms): 57 s on 16 vCPUs (AMD EPYC)."]}